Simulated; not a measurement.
{"material": "Ir(111) on Li₂O(111) (antifluorite structure)", "family": "metal films on oxides and halides", "design": {"metal": "Ir(111)", "substrate": "Li2O(111)"}, "interface": "Ir(111) on Li₂O(111) (antifluorite structure)", "metal_structure": "fcc", "model": "A clean film on a clean face, at 0 K. It is strained to a common cell with at least six of its atoms to a layer, and never to a smaller one or a multiple of that, even where the two lattices match, so it usually meets the face at many different sites. The work of adhesion is the work to part them, or twice the metal's surface energy if that is less. The contact angle follows from it by the Young–Dupré equation.", "method": "r²SCAN+rVV10 with PAW at 450 eV, in the DFT code. The learned potential PET-MAD searched for the face's reconstruction and the film's placing, and DFT relaxed the lowest that it found, with the ceramic's lower half held and the film's outer layers rigid. There is no dipole correction. Each material's crystal and surface energy, and an insulator's band edges, were calculated once beforehand, and aren't among this design's timed runs.", "check_against_measurements": {"summary": "The work of adhesion was compared with published wetting, mostly read at second hand (Harding 1970, Ogino 1973, Li 1992, Gladkikh 2015, and others). Nearly all is of liquid drops, whose works were divided by 0.78, the median ratio of the liquids' measured tensions to the calculated surface energies. On 46 pairs, changes were 0.73 J/m² off, against 0.84 for predicting none, but changes of substrate alone were no better than predicting none, and Fe, Co and Ni on silica came out about 1 J/m² too low. So the least change is supported only for a change of metal. A single contact angle, fitted to all pairs, does better, at 0.60. Pairs that reacted in the laboratory were left out, though some are allowed here, such as Ti on MgO. The angle was not scored, and the height and the barrier are unchecked. Three pairs that were found later, on Y₂O₃ and BaTiO₃, were missed by 0.4 to 0.6 J/m², and leave those figures nearly as they are. Only 16 of the listed crystals were compared, so the rest are unchecked, as are films of Sb, Bi and compounds.", "properties": {"work of adhesion": {"bar": "missed, with an error in a change of 0.73 J/m² where at most 0.45 was allowed, and 73% of signs right where 80% were needed", "least_change_taken_as_resolved": "0.8 J/m²"}}, "failed": {"a work of adhesion's change between two substrates": "an error in a change of 0.68 J/m², against a bar of 0.45 and 0.60 for predicting no change"}}, "known_limit": "The work to part is the strained film's, while the metal's surface energy is the unstrained one. The contact angle, the cap on the work of adhesion and any interface energy therefore mix the two, and may be biased where the strain changes the film's area by over 5%, as it does in this cell. The size of that bias wasn't calculated.", "work_of_adhesion_J_per_m2": 0.81, "work_to_part_J_per_m2": 0.81, "work_to_part_before_sides_relax_J_per_m2": 0.86, "work_to_part_by_PET_MAD_J_per_m2": 0.63, "given_back_as_sides_relax_J_per_m2": {"film": 0.02, "ceramic": 0.03}, "contact_angle_degrees": 136, "metal_surface_energy_J_per_m2": 2.91, "ceramic_surface_energy_mean_of_both_faces_J_per_m2": 0.76, "first_layer_above_highest_ceramic_atom_angstrom": 2.5, "first_layer_to_nearest_ceramic_atom": {"Ir–Li": {"least_angstrom": 2.66, "mean_angstrom": 2.82, "film_atoms": 9, "film_atoms_near_the_least": 9, "near_means_within_angstrom": 0.35}, "Ir–O": {"least_angstrom": 3.18, "mean_angstrom": 3.43, "film_atoms": 9, "film_atoms_near_the_least": 5, "near_means_within_angstrom": 0.35}}, "in_the_top_angstrom_of_a_cell_of_the_bare_face": "1 Li and 1 O", "area_angstrom2": 63.1, "film_principal_strains": [0.0493, 0.0493], "angle_as_laid_between_film_shortest_in_plane_bond_and_face_shortest_repeat_degrees": 19.1, "k_mesh": [4, 4, 1], "electron_barrier_with_HSE06_edges_eV": 5.32, "ceramic_HSE06_gap_on_its_mesh_eV": 6.67, "barrier_range_over_the_middle_atoms_eV": 0.21, "barrier_definition": "The bulk's HSE06 conduction edge, lined up on the electrostatic potential at the slab's middle atoms, less the slab's r²SCAN+rVV10 Fermi level. The range is the span of those atoms' line-ups. That span is between single sites of a thin, relaxed slab, and isn't the mean's error. In 173 test designs the innermost atoms alone moved the mean by at most about 0.25 eV.", "bulk_HSE06_and_r2SCAN_edges_seconds_on_16_CPUs": 6, "structure_relaxed_by_PET_MAD": {"cell_angstrom": [[-1.613, 8.381, 0.0], [-6.452, -5.587, 0.0], [0.0, 0.0, 29.302]], "elements": ["Li", "Li", "Li", "Li", "Li", "Li", "Li", "O", "O", "O", "O", "O", "O", "O", "Li", "Li", "Li", "Li", "Li", "Li", "Li", "Li", "Li", "Li", "Li", "Li", "Li", "Li", "O", "O", "O", "O", "O", "O", "O", "Li", "Li", "Li", "Li", "Li", "Li", "Li", "Li", "Li", "Li", "Li", "Li", "Li", "Li", "O", "O", "O", "O", "O", "O", "O", "Li", "Li", "Li", "Li", "Li", "Li", "Li", "Li", "Li", "Li", "Li", "Li", "Li", "Li", "O", "O", "O", "O", "O", "O", "O", "Li", "Li", "Li", "Li", "Li", "Li", "Li", "Ir", "Ir", "Ir", "Ir", "Ir", "Ir", "Ir", "Ir", "Ir", "Ir", "Ir", "Ir", "Ir", "Ir", "Ir", "Ir", "Ir", "Ir", "Ir", "Ir", "Ir", "Ir", "Ir", "Ir", "Ir", "Ir", "Ir", "Ir", "Ir", "Ir", "Ir", "Ir", "Ir", "Ir", "Ir", "Ir"], "positions_angstrom": [[-3.231, 1.859, 5.5], [-1.618, 4.652, 5.5], [-6.456, 1.859, 5.5], [-1.618, -0.935, 5.5], [-6.456, -3.728, 5.5], [-4.844, -0.935, 5.5], [-4.844, 4.652, 5.5], [-4.842, 0.928, 6.133], [-3.229, 3.721, 6.133], [-1.616, 6.515, 6.133], [-3.229, -1.866, 6.133], [-1.616, 0.928, 6.133], [-6.455, -1.866, 6.133], [-6.455, 3.721, 6.133], [-6.456, -0.002, 6.797], [-4.843, 2.791, 6.797], [-3.23, 5.585, 6.797], [-4.843, -2.796, 6.797], [-3.23, -0.002, 6.797], [-1.618, 2.791, 6.797], [-0.005, -0.002, 6.797], [-4.839, 0.929, 8.118], [-3.226, 3.723, 8.118], [-1.613, 6.516, 8.118], [-3.226, -1.864, 8.118], [-1.613, 0.929, 8.118], [-6.452, -1.864, 8.118], [-6.452, 3.723, 8.118], [-6.45, 0.0, 8.782], [-4.837, 2.794, 8.782], [-3.224, 5.588, 8.782], [-4.837, -2.793, 8.782], [-3.224, 0.0, 8.782], [-1.611, 2.794, 8.782], [-8.062, 2.794, 8.782], [-3.226, 1.862, 9.442], [-1.613, 4.656, 9.442], [-6.452, 1.862, 9.442], [-1.613, -0.931, 9.442], [-6.452, -3.725, 9.442], [-4.839, -0.931, 9.442], [-4.839, 4.656, 9.442], [-6.453, 0.003, 10.766], [-4.836, 2.792, 10.764], [-3.227, 5.586, 10.766], [-4.838, -2.79, 10.764], [-3.225, 0.001, 10.765], [-1.61, 2.793, 10.766], [-0.003, -0.002, 10.765], [-3.222, 1.862, 11.414], [-1.611, 4.656, 11.41], [-6.449, 1.865, 11.412], [-1.613, -0.93, 11.415], [-6.448, -3.725, 11.413], [-4.834, -0.928, 11.414], [-4.837, 4.656, 11.412], [-4.836, 0.934, 12.086], [-3.221, 3.72, 12.082], [-1.621, 6.518, 12.086], [-3.227, -1.858, 12.086], [-1.613, 0.928, 12.089], [-6.449, -1.856, 12.083], [-6.452, 3.726, 12.069], [-3.229, 1.869, 13.445], [-1.615, 4.654, 13.433], [-6.461, 1.888, 13.422], [-1.616, -0.936, 13.452], [-6.422, -3.723, 13.423], [-4.838, -0.93, 13.444], [-4.851, 4.639, 13.418], [-4.836, 0.944, 14.058], [-3.223, 3.715, 14.042], [-1.622, 6.522, 14.044], [-3.231, -1.863, 14.064], [-1.607, 0.926, 14.067], [-6.439, -1.857, 14.037], [-6.448, 3.727, 14.041], [-6.463, 0.049, 14.73], [-4.848, 2.79, 14.788], [-3.262, 5.545, 14.754], [-4.812, -2.784, 14.788], [-3.23, 0.015, 14.799], [-1.56, 2.773, 14.744], [-6.471, -5.576, 14.783], [-8.624, -2.3, 17.357], [-4.292, 1.364, 17.319], [-9.666, 3.248, 17.312], [-6.451, -0.528, 17.369], [-5.364, 6.954, 17.32], [-9.079, 0.475, 17.357], [-7.562, 5.099, 17.345], [-4.816, 4.205, 17.34], [-6.945, 2.282, 17.343], [-9.685, -1.065, 19.473], [-5.353, 2.63, 19.463], [-9.152, -3.897, 19.452], [-7.478, 0.762, 19.475], [-4.81, -0.197, 19.457], [-10.196, 1.713, 19.454], [-7.005, -2.064, 19.475], [-5.918, 5.408, 19.463], [-8.048, 3.541, 19.461], [-4.292, 5.728, 21.588], [-6.443, 3.866, 21.588], [-3.755, 2.934, 21.588], [-8.594, 2.003, 21.588], [-5.905, 1.072, 21.588], [-3.217, 0.141, 21.588], [-8.056, -0.79, 21.588], [-5.368, -1.722, 21.588], [-7.518, -3.584, 21.588], [-8.593, -2.342, 23.802], [-4.292, 1.382, 23.802], [-9.669, 3.245, 23.802], [-6.443, -0.48, 23.802], [-5.368, 6.97, 23.802], [-9.131, 0.451, 23.802], [-7.518, 5.107, 23.802], [-4.83, 4.176, 23.802], [-6.98, 2.314, 23.802]]}, "structure_relaxed_by_DFT": {"cell_angstrom": [[-1.613, 8.381, 0.0], [-6.452, -5.587, 0.0], [0.0, 0.0, 29.302]], "elements": ["Li", "Li", "Li", "Li", "Li", "Li", "Li", "O", "O", "O", "O", "O", "O", "O", "Li", "Li", "Li", "Li", "Li", "Li", "Li", "Li", "Li", "Li", "Li", "Li", "Li", "Li", "O", "O", "O", "O", "O", "O", "O", "Li", "Li", "Li", "Li", "Li", "Li", "Li", "Li", "Li", "Li", "Li", "Li", "Li", "Li", "O", "O", "O", "O", "O", "O", "O", "Li", "Li", "Li", "Li", "Li", "Li", "Li", "Li", "Li", "Li", "Li", "Li", "Li", "Li", "O", "O", "O", "O", "O", "O", "O", "Li", "Li", "Li", "Li", "Li", "Li", "Li", "Ir", "Ir", "Ir", "Ir", "Ir", "Ir", "Ir", "Ir", "Ir", "Ir", "Ir", "Ir", "Ir", "Ir", "Ir", "Ir", "Ir", "Ir", "Ir", "Ir", "Ir", "Ir", "Ir", "Ir", "Ir", "Ir", "Ir", "Ir", "Ir", "Ir", "Ir", "Ir", "Ir", "Ir", "Ir", "Ir"], "positions_angstrom": [[-3.231, 1.859, 5.5], [-1.618, 4.652, 5.5], [-6.456, 1.859, 5.5], [-1.618, -0.935, 5.5], [-6.456, -3.728, 5.5], [-4.844, -0.935, 5.5], [-4.844, 4.652, 5.5], [-4.842, 0.928, 6.133], [-3.229, 3.721, 6.133], [-1.616, 6.515, 6.133], [-3.229, -1.866, 6.133], [-1.616, 0.928, 6.133], [-6.455, -1.866, 6.133], [-6.455, 3.721, 6.133], [-6.456, -0.002, 6.797], [-4.843, 2.791, 6.797], [-3.23, 5.585, 6.797], [-4.843, -2.796, 6.797], [-3.23, -0.002, 6.797], [-1.618, 2.791, 6.797], [-0.005, -0.002, 6.797], [-4.839, 0.929, 8.118], [-3.226, 3.723, 8.118], [-1.613, 6.516, 8.118], [-3.226, -1.864, 8.118], [-1.613, 0.929, 8.118], [-6.452, -1.864, 8.118], [-6.452, 3.723, 8.118], [-6.45, 0.0, 8.782], [-4.837, 2.794, 8.782], [-3.224, 5.588, 8.782], [-4.837, -2.793, 8.782], [-3.224, 0.0, 8.782], [-1.611, 2.794, 8.782], [-8.062, 2.794, 8.782], [-3.226, 1.862, 9.442], [-1.613, 4.656, 9.442], [-6.452, 1.862, 9.442], [-1.613, -0.931, 9.442], [-6.452, -3.725, 9.442], [-4.839, -0.931, 9.442], [-4.839, 4.656, 9.442], [-6.451, 0.001, 10.765], [-4.835, 2.792, 10.763], [-3.227, 5.586, 10.764], [-4.839, -2.79, 10.763], [-3.225, 0.0, 10.764], [-1.61, 2.791, 10.765], [-0.003, -0.003, 10.764], [-3.222, 1.858, 11.44], [-1.613, 4.655, 11.428], [-6.45, 1.862, 11.432], [-1.618, -0.932, 11.44], [-6.453, -3.729, 11.433], [-4.836, -0.928, 11.437], [-4.839, 4.657, 11.432], [-4.832, 0.934, 12.086], [-3.219, 3.72, 12.08], [-1.62, 6.514, 12.082], [-3.23, -1.858, 12.084], [-1.613, 0.923, 12.089], [-6.45, -1.859, 12.08], [-6.452, 3.723, 12.064], [-3.225, 1.868, 13.451], [-1.614, 4.649, 13.433], [-6.458, 1.885, 13.417], [-1.617, -0.942, 13.451], [-6.423, -3.729, 13.421], [-4.84, -0.931, 13.444], [-4.852, 4.638, 13.414], [-4.829, 0.948, 14.088], [-3.22, 3.713, 14.057], [-1.628, 6.515, 14.052], [-3.243, -1.859, 14.09], [-1.606, 0.912, 14.106], [-6.443, -1.861, 14.048], [-6.45, 3.721, 14.049], [-6.466, 0.047, 14.726], [-4.846, 2.795, 14.78], [-3.264, 5.539, 14.747], [-4.821, -2.791, 14.775], [-3.231, 0.007, 14.799], [-1.555, 2.769, 14.75], [-6.46, -5.59, 14.775], [-8.63, -2.3, 17.312], [-4.32, 1.354, 17.27], [-9.666, 3.277, 17.256], [-6.452, -0.527, 17.327], [-5.348, 6.939, 17.269], [-9.072, 0.472, 17.31], [-7.551, 5.116, 17.303], [-4.822, 4.189, 17.3], [-6.956, 2.296, 17.304], [-9.684, -1.068, 19.42], [-5.351, 2.627, 19.413], [-9.147, -3.903, 19.393], [-7.487, 0.766, 19.424], [-4.808, -0.19, 19.4], [-10.201, 1.713, 19.392], [-7.005, -2.06, 19.424], [-5.918, 5.414, 19.412], [-8.059, 3.543, 19.407], [-4.291, 5.728, 21.517], [-6.442, 3.865, 21.517], [-3.754, 2.934, 21.517], [-8.592, 2.003, 21.517], [-5.904, 1.072, 21.517], [-3.216, 0.14, 21.517], [-8.055, -0.791, 21.517], [-5.367, -1.722, 21.517], [-7.517, -3.584, 21.517], [-8.592, -2.343, 23.731], [-4.291, 1.382, 23.731], [-9.668, 3.244, 23.731], [-6.442, -0.48, 23.731], [-5.367, 6.969, 23.731], [-9.13, 0.451, 23.731], [-7.517, 5.107, 23.731], [-4.829, 4.176, 23.731], [-6.979, 2.313, 23.731]]}, "run_times": ["search of a film's placings with PET-MAD (120 atoms): 65 s on 16 vCPUs (AMD EPYC).", "r²SCAN+rVV10 relaxation of a slab, 5 runs (36 to 120 atoms): 42 to 265 s each on 16 vCPUs (AMD EPYC, Intel Xeon).", "r²SCAN+rVV10 levels of a slab (120 atoms): 75 s on 16 vCPUs (AMD EPYC)."]}